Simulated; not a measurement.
{"formula": "Ta5Mo3", "space_group": "P2/m", "property": "optical response and colour of a metal", "method": {"name": "r²SCAN", "program": "dft", "known_error": "In our tests on 21 metals, its reflectance near 633 nm missed the measured one by 4 percentage points in the median, but by 19 to 28 in copper, TiN and AuAl₂, and in an earlier test by 38 in VN."}, "notes": ["The spectrum is that of independent particles, without local fields or spin–orbit coupling. The free electrons' damping isn't calculated, but taken as 0.1 eV. The transitions between bands are smeared by 0.1 eV, and their lifetimes, which would smooth peaks and dips, are left out.", "A reflectance is a flat surface's at normal incidence, and the colour is that of its mirror reflection in daylight. They and ε are means over polarisations. The film is free-standing and has that mean ε, and the sunlight is AM1.5G. The sphere is far smaller than the wavelength, and a value for a range is a mean over photon energy.", "The lowest plasmon is taken as the first energy at which ε₁ rises through zero with an ε₂ under 2, or under 5 if that zero is sharp. The strongest peak of energy loss can lie far higher. Over 8 eV ε₁ often grazes zero, so the plasmon can be many eV wide, and another zero could have counted. Its energy hasn't been tested against measurement."], "values": {"unscreened_plasma_energy_of_free_electrons_eV": 5.86, "least_unscreened_plasma_energy_over_polarisations_eV": 5.29, "polarisation_of_plasmon_and_onset": "in the direction in which the crystal conducts best", "lowest_plasmon_eV": 14.79, "interband_onset_eV": null, "reflectance_percent": {"450 nm": 53, "550 nm": 55, "633 nm": 56, "650 nm": 56}, "permittivity_at_633_nm": {"ε1": -0.55, "ε2": 23}, "interband_ε2": {"0.5 eV": 79, "0.75 eV": 46, "1 eV": 36, "1.25 eV": 34, "1.5 eV": 26, "2 eV": 22, "3 eV": 20, "5 eV": 18}, "plasmonic_quality_−ε1/ε2_at_633_nm": 0.02, "colour_CIELAB": {"L*": 79, "a*": 0, "b*": 2, "C*": 2}, "sunlight_absorbed_by_an_opaque_piece_percent": 36, "daylight_through_a_10_nm_film_percent": 20, "width_of_hyperbolic_range_eV": 0.0, "absorption_of_a_small_sphere_in_water_um2_per_um3": {"400 to 700 nm": 12, "700 to 1350 nm": 4.5}, "mean_interband_ε2_from_800_to_2500_nm": 40}, "structure": {"cell": {"a": 5.413, "b": 4.535, "c": 5.622, "beta": 99.91}, "sites": [["Ta", "1a", 0, 0, 0], ["Ta", "2m", 0.4819, 0, 0.7466], ["Ta", "2n", 0.2385, 0.5, 0.3764], ["Mo", "1c", 0, 0, 0.5], ["Mo", "2n", 0.2581, 0.5, 0.8814]], "relaxed_in": "r²SCAN", "starting_structure": "a calculated one from the Alexandria database"}, "ground_state": {"method": "r²SCAN", "program": "dft", "energy_above_hull_meV_per_atom": 5, "magnetic_order": "none"}, "notes_on_the_results": {"notes": ["The free electrons' plasma energy is 5.86 eV (6.1 nearly perpendicular to the ab plane, 6.1 along b and 5.3 at 9° from a). The plasmon is given for light polarised in the direction in which the crystal conducts best. That polarisation's ε₁ first rises through zero at 1.91 eV, but with an ε₂ of 21 that is too damped to count as a plasmon. The lowest zero that is sharp, or has little loss, is the plasmon at 14.79 eV.", "For light polarised in the direction in which the crystal conducts best, the ε₂ of the transitions between bands is already over 1 at 0.3 eV, the lowest energy that is looked at, so no onset is given. A clear window, in which it stays under 1 just above the plasmon, is looked for only where the plasmon lies under 5 eV.", "At 633 nm, by axis, ε is −2.3 + 24i along a, −0.03 + 22i along b and 0.64 + 21i perpendicular to the ab plane. Depending on the polarisation, the reflectance runs from 54 to 59%, a contrast of 5 points.", "The absorption of a small sphere of it in water has no strong, clear peak between 0.5 and 5 eV, but rises to 30 μm² per μm³ by 5 eV. The sphere's plasmon needs ε₁ near −3.5 and a small ε₂.", "From 1.90 eV to 2.43 eV, ε₁ is negative for one polarisation and positive for another, and that is the widest of several such stretches. But to count as hyperbolic it has to be larger in size than ε₂ in both, and no such range is 0.05 eV wide. Within that stretch it comes nearest at 2.07 eV, where ε is −1.6 + 23i nearly perpendicular to the bc plane and 1.5 + 21i at 4° from c.", "The remaining notes are on the crystal's structure and ground state.", "Another structure of this formula, one from OQMD in space group P4/mmm, lies 5 meV per atom below the crystal."]}, "run_times": {"this_property": ["r²SCAN single point with independent-particle optics (8 atoms, 420 k-points, 210-point k-mesh for the optics, 136 bands, k·p interpolation between the k-points): 2.0 min on 4 vCPUs (AMD EPYC)."]}}